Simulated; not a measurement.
{"formula": "Zr5Pt", "space_group": "P4/mmm", "property": "Bader charges", "method": {"name": "r²SCAN, with Bader's analysis of an all-electron density by linearised augmented plane waves (LAPW), on the structure that was relaxed by PAW", "program": "The DFT code, after a first analysis in the DFT code", "known_error": "LAPW is used since a first analysis by PAW showed a very flat density between the atoms. There a small change of the density can create, remove or multiply the electrons outside the atoms, and the DFT code warns that even a small error or strain can change an atom's charge by over 1 e. We give no figure for LAPW's own error, and these values are for one functional, one volume and one k-mesh, and for its default basis. A larger basis can still change or remove a faint maximum."}, "notes": ["Sites are numbered by element in the order of the structure's list, and are given only where an element's atoms differ by 0.05 e or more.", "A Bader charge is not an oxidation state: in a salt it's usually smaller, and in an alloy it also counts how the atoms share the space.", "Our own script averages the atoms' charges, and gives any maximum of the density on a bond between two like atoms of a non-metal or metalloid to those atoms.", "Electrons between the atoms, as in an electride, count as an atom's unless the density has a maximum there.", "The values leave out spin–orbit coupling."], "structure": {"cell": {"a": 3.329, "c": 11.725}, "sites": [["Zr", "1a", 0, 0, 0], ["Zr", "2g", 0, 0, 0.359], ["Zr", "2h", 0.5, 0.5, 0.1832], ["Pt", "1d", 0.5, 0.5, 0.5]], "relaxed_in": "r²SCAN", "starting_structure": "a calculated one from the Alexandria database"}, "values": {"mean_charges_e": {"Zr": 0.42, "Pt": -1.88}, "charges_of_unlike_sites_e": {"Zr1": -0.02, "Zr2": 0.88, "Zr3": 0.17}, "mean_basin_volumes_Å3": {"Zr": 20.8, "Pt": 25.1}, "electrons_outside_the_atoms_per_formula_unit": 0.2}, "ground_state": {"method": "r²SCAN", "program": "dft", "energy_above_hull_meV_per_atom": 73, "magnetic_order": "none"}, "notes_on_the_results": {"notes": ["The density has maxima away from the nuclei, whose 0.20 electrons per formula unit belong to no atom.", "Those maxima are faint: on the way to a nearby nucleus the density falls by at most 0.14%. The charges of a formula unit's atoms add up to the electrons outside the atoms, and so depend on them too.", "No other run in this record confirms LAPW's figures."]}, "run_times": {"this_property": ["r²SCAN single point with Bader charges (6 atoms, 726 k-points): 26 s on 4 vCPUs (AMD EPYC).", "r²SCAN all-electron LAPW single point with Bader charges (6 atoms, 726 k-points): 81 s on 4 vCPUs (Intel Xeon).", "Together these used 7.1 vCPU-minutes."]}}